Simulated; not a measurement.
{"formula": "Nb5Ga3", "space_group": "I4/mcm", "property": "plasma frequency and Fermi velocity", "method": {"name": "r²SCAN", "program": "The DFT code and BoltzTraP2 26.3.1", "known_error": "In our tests on 28 metals, its plasma frequencies missed the measured ones by 13% in the median and were mostly too high, most of all in the magnets Fe and FeSn, at 1.7 and 2.6 times the measured."}, "notes": ["BoltzTraP2 interpolated the bands from 513 irreducible k-points. The sums over the Fermi surface are at 300 K, without spin–orbit coupling. The plasma frequency is Drude's, unscreened. All electrons are taken to have one mean free path λ, which isn't calculated. Correlations that make electrons heavier are left out."], "structure": {"cell": {"a": 10.318, "c": 5.053}, "sites": [["Nb", "4b", 0, 0.5, 0.25], ["Nb", "16k", 0.0759, 0.2207, 0], ["Ga", "4a", 0, 0, 0.25], ["Ga", "8h", 0.1652, 0.6652, 0]], "relaxed_in": "r²SCAN", "starting_structure": "a calculated one from the Materials Project"}, "values": {"plasma_frequency_eV": 2.71, "rms_fermi_velocity_1e5_m_per_s": 3.04, "resistivity_times_mean_free_path_1e-16_ohm_m2": 22.7, "lowest_plasma_frequency_eV": 2.0, "highest_plasma_frequency_eV": 3.75, "resistivity_times_mean_free_path_along_best_axis_1e-16_ohm_m2": 13.8, "resistivity_times_mean_free_path_along_worst_axis_1e-16_ohm_m2": 33.3}, "ground_state": {"method": "r²SCAN", "program": "dft", "energy_above_hull_meV_per_atom": 10, "magnetic_order": "none"}, "notes_on_the_results": {"notes": ["The plasma frequency is 2.00 eV in the ab plane and 3.75 along c, with a root mean square of 2.71. On their own k-mesh, these sums have 0.51 states per eV and atom at the Fermi level.", "The resistivity times λ is 33.3 × 10⁻¹⁶ Ω m² in the ab plane and 13.8 along c, with a harmonic mean of 22.7."]}, "run_times": {"this_property": ["r²SCAN single point with band energies, 7 runs (16 atoms, 160 k-points): from 10 s (bands at 42 k-points) to 34 s (bands at 513 k-points) on 16 vCPUs (AMD EPYC), summing to 2.3 min.", "BoltzTraP2, band interpolation and Boltzmann transport, 4 runs (16 atoms, 8 bands): from 3 s (42 irreducible k-points) to 6 s (513 irreducible k-points) on 4 vCPUs (AMD EPYC), summing to 18 s.", "Together these used 37 vCPU-minutes."]}}